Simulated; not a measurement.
{"formula": "BaAl2Si2", "space_group": "Pnma", "property": "Seebeck coefficient against doping and temperature", "of": {"carriers": "holes"}, "method": {"name": "Boltzmann equation at a constant relaxation time, on HSE06's bands with spin–orbit coupling, as our own script fitted them to its levels and r²SCAN's", "program": "The DFT code and BoltzTraP2 26.3.1", "known_error": "In our tests on five undoped semimetals at 300 K, it had the wrong sign in two, and missed the measured coefficients by 8 to 79 μV/K, while it gave another, Fe₂VAl, a false gap of about 1 eV. In later tests with the DFT code on ScAs and WSi₂, whose bands overlap by over 1 eV, it had the right signs, and missed their small coefficients by up to 7 μV/K. Our only test on a doped crystal whose bands overlap by over 0.1 eV in r²SCAN was Cu₃SbSe₄, which is really a semiconductor, and there it missed measured coefficients by up to 370 μV/K. Our checks add no k-points between the lines that a note describes, so a value can occasionally be off by several times what they show, above all where many bands cross near an edge, as in a supercell."}, "notes": ["Each mass is that of one parabolic band with as many holes and the same conductivity or Seebeck coefficient. Those are of the holes alone, and count the undoped crystal's own among them.", "The values without an axis are for grains of all orientations side by side.", "While one sign of carrier conducts, the coefficient depends on how the relaxation time changes with energy, and not on its length. The second set of values has scattering in proportion to the density of states, which in doped crystals missed measurements by more, nearly always falling short, and sometimes had the wrong sign. Among undoped semimetals it had the measured sign in CoSi, NbP, NbAs, TaAs and ScAs, but on r²SCAN's bands not in Fe₂VAl.", "The highest power factor is sought among the dopings of 10¹⁷ to 10²¹ per cm³ that give the coefficient the carriers' own sign, and leave the Fermi level within 0.5 eV of the overlap.", "Doping only moves the Fermi level in the static crystal's bands, which is crude at 10²¹ per cm³. Phonon drag and polarons are left out, and whether the crystal can be so doped or so heated isn't calculated."], "caution": "Some of these results are doubtful; see the notes after them.", "structure": {"cell": {"a": 10.156, "b": 4.234, "c": 10.898}, "sites": [["Ba", "4c", 0.2479, 0.25, 0.1751], ["Al", "4c", 0.0407, 0.25, 0.8824], ["Al", "4c", 0.1005, 0.25, 0.4528], ["Si", "4c", 0.3539, 0.25, 0.4589], ["Si", "4c", 0.477, 0.25, 0.844]], "relaxed_in": "r²SCAN", "starting_structure": "a measured one from the Crystallography Open Database"}, "values": {"net_doping_per_cm3": [1e+18, 1e+19, 1e+20, 1e+21], "seebeck_coefficient_microvolt_per_K": {"300 K": [8, 11, 29, null], "600 K": [-4, 0, 29, 49], "900 K": [-10, -7, 22, 69]}, "seebeck_coefficient_with_scattering_by_density_of_states_microvolt_per_K": {"300 K": [-22, -18, 3, null], "600 K": [-34, -32, -17, 28], "900 K": [-40, -39, -28, 28]}, "seebeck_coefficient_by_axis_microvolt_per_K": {"a": {"300 K": [null, null, null, null], "600 K": [null, null, null, null], "900 K": [null, null, null, null]}, "b": {"300 K": [11, 14, 23, null], "600 K": [-19, -15, 10, null], "900 K": [null, null, null, null]}, "c": {"300 K": [null, null, null, null], "600 K": [null, null, null, null], "900 K": [null, null, null, null]}}, "conductivity_over_relaxation_time_1e18_per_ohm_m_s": {"300 K": [null, null, 15, null], "600 K": [null, null, null, null], "900 K": [null, null, null, null]}, "conductivity_over_relaxation_time_by_axis_1e18_per_ohm_m_s": {"a": {"300 K": [null, null, null, null], "600 K": [null, null, null, null], "900 K": [null, null, null, null]}, "b": {"300 K": [23, 24, 28, null], "600 K": [29, 28, 29, null], "900 K": [null, null, null, null]}, "c": {"300 K": [null, null, null, null], "600 K": [null, null, null, null], "900 K": [null, null, null, null]}}, "undoped_seebeck_coefficient_microvolt_per_K": {"300 K": 7, "600 K": -4, "900 K": -10}, "undoped_seebeck_coefficient_with_scattering_by_density_of_states_microvolt_per_K": {"300 K": -22, "600 K": -34, "900 K": -40}, "undoped_seebeck_coefficient_by_axis_microvolt_per_K": {"a": {"300 K": null, "600 K": null, "900 K": null}, "b": {"300 K": 11, "600 K": -19, "900 K": null}, "c": {"300 K": null, "600 K": null, "900 K": null}}, "undoped_conductivity_over_relaxation_time_1e18_per_ohm_m_s": {"300 K": null, "600 K": null, "900 K": null}, "undoped_conductivity_over_relaxation_time_by_axis_1e18_per_ohm_m_s": {"a": {"300 K": null, "600 K": null, "900 K": null}, "b": {"300 K": 23, "600 K": 29, "900 K": null}, "c": {"300 K": null, "600 K": null, "900 K": null}}, "undoped_carriers_of_each_sign_per_cm3": {"300 K": 5.5e+19, "600 K": 8.1e+19, "900 K": 1.2e+20}, "fermi_level_below_the_valence_band_top_eV": {"300 K": [0.06, 0.06, 0.11, 0.38], "600 K": [0.05, 0.06, 0.1, 0.37], "900 K": [0.04, 0.05, 0.09, 0.36]}, "conductivity_mass_in_electron_masses": {"300 K": [null, null, 0.3, null], "600 K": [null, null, null, null], "900 K": [null, null, null, null]}, "seebeck_mass_in_electron_masses": {"300 K": [0.7, 0.7, 0.64, null], "600 K": [0.67, 0.67, 0.67, 0.84], "900 K": [0.71, 0.71, 0.72, 0.85]}, "highest_power_factor_over_relaxation_time_1e10_W_per_m_K2_s": {"300 K": null, "600 K": null, "900 K": null}, "doping_at_that_power_factor_per_cm3": {"300 K": null, "600 K": null, "900 K": null}, "seebeck_coefficient_at_that_power_factor_microvolt_per_K": {"300 K": null, "600 K": null, "900 K": null}, "overlap_of_these_bands_eV": 0.17}, "ground_state": {"method": "r²SCAN", "program": "dft", "energy_above_hull_meV_per_atom": 0, "magnetic_order": "none"}, "notes_on_the_results": {"notes": ["The bands are r²SCAN's, corrected by a fit to HSE06's own levels at 65 k-points. Near the edges the fit misses a point that is left out of it by about 9 meV, on average.", "The bands have an overlap of 0.17 eV, against an overlap of 0.22 eV in r²SCAN with spin–orbit coupling. A narrow gap or an overlap can change much with the method, and these results with it. HSE06 was made self-consistent on a thin k-mesh, which can widen a narrow gap by about 0.05 eV.", "Within 0.3 eV of their top, the valence bands have maxima at a point near k = (0.03, 0.1, 0) (2 valleys) and at Γ (one valley, 0.04 eV lower). Here k is in the reciprocal axes of the conventional cell. Valleys with a barrier of under 15 meV between them count as one. Where two bands cross, the interpolation can make the crossing look like a valley.", "The sums count the calculated bands' states within 1.2 eV of the band edges, with BoltzTraP2's limit on the Fermi function's argument (fd._FD_XMAX) set to 60. For the second set, our script finds the mean squared velocity at each energy in bins of 0.005 meV, on up to eight randomly shifted k-meshes.", "BoltzTraP2 interpolated the bands from 1,319 k-points that symmetry leaves distinct, and misses further points near the edges by about 3 meV. The crystal's lattice planes lie up to 10.9 Å apart, so each k-point near a band edge was put on a line of 16 across the zone, at right angles to those planes. As a check, the sums were repeated with lines of half as many, and with a Fourier series that is smoother from one line to the next, and on a coarser mesh of the interpolated bands, each time with other random shifts. That changes the given tables of Seebeck coefficients and conductivities by 5% or less, with a coefficient's size taken as at least 86 μV/K and at most 500. Any that it changes by over 5%, or doesn't give, is null, as is an axis's coefficient wherever its conductivity is. So is any mass or power factor that rests on one, or itself changes by over 10%, or whose best doping isn't settled.", "If the real crystal has a gap, even HSE06 may leave it too narrow or closed, since the structure was relaxed without one, which can move the bonds that set it.", "The undoped crystal's own electrons and holes change the coefficient by 10 μV/K or more up to 10²⁰ per cm³ at 300 K, up to 10²⁰ at 600 K and up to 10²⁰ at 900 K, and the second set's often at heavier doping and lower temperature too. Those values, of which some even have their sign reversed, hang on the overlap, and on giving electrons and holes the same relaxation time.", "The undoped values hang on the overlap, and the coefficient above all on the assumption that electrons and holes have the same relaxation time. At 300 K the two sets disagree even in its sign, so the bands alone don't settle it."]}, "run_times": {"this_property": ["r²SCAN+SOC single point with band energies, 14 runs (20 atoms, 126 k-points): from 19 s (bands at 6 k-points) to 5.7 min (bands at 132 k-points) on 16 vCPUs, summing to 32 min.", "Gaussian-process model of a hybrid's correction to the bands, 4 runs: 3 s each on 4 vCPUs (AMD EPYC), summing to 12 s.", "HSE06+SOC single point with band energies, 3 runs (20 atoms, 8 k-points, light settings): from 3.7 min (bands at 18 k-points) to 5.3 min (bands at 23 k-points) on 16 vCPUs (AMD EPYC), summing to 13 min.", "BoltzTraP2, band interpolation and Boltzmann transport, 4 runs (20 atoms, 15 bands): from 18 s (969 irreducible k-points) to 33 s (1,319 irreducible k-points) on 4 vCPUs, summing to 1.8 min.", "BoltzTraP2, band interpolation and search for valleys (20 atoms, 15 bands, 537 irreducible k-points): 6 s on 4 vCPUs (Intel Xeon).", "Together these used 12 vCPU-hours."]}}